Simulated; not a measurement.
{"formula": "Lu2Ge2O7", "space_group": "C2/m", "property": "effective masses", "method": {"name": "r²SCAN without spin–orbit coupling or phonons, as the bare bands' conductivity masses, averaged over each edge's carriers at 300 K", "program": "The DFT code and BoltzTraP2 26.3.1", "known_error": "We have no test on bands as narrow as its holes', whose masses depend strongly on the functional, and whose real carriers often hop as small polarons, while in our tests the electrons' masses of 12 semiconductors were 8% off HSE06's."}, "notes": ["A carrier's mass is the harmonic mean over directions.", "The distance to the next band is the least at one k-point, among the states within 0.1 eV of the edge.", "r²SCAN puts lutetium's filled 4f level too high, so it may form the valence top here or mix into it, where a real crystal's doesn't.", "Coordinates of k are in the reciprocal axes of the conventional cell.", "The remaining notes are on the crystal's structure and ground state.", "The gap in r²SCAN is typically 20 to 30% too narrow, by our tests."], "structure": {"cell": {"a": 6.862, "b": 8.99, "c": 4.953, "beta": 102.37}, "sites": [["Lu", "4g", 0, 0.3071, 0], ["Ge", "4i", 0.231, 0, 0.4084], ["O", "2c", 0, 0, 0.5], ["O", "4i", 0.4023, 0, 0.7252], ["O", "8j", 0.2398, 0.1606, 0.211]], "relaxed_in": "r²SCAN", "starting_structure": "a calculated one from the Alexandria database"}, "values": {"electron_mass_mₑ": 0.42, "electron_masses_by_direction_mₑ": {"at 33° from c": 0.38, "at 33° from the normal to the bc plane": 0.44, "along b": 0.44}, "electron_density_of_states_mass_mₑ": 0.41, "effective_density_of_conduction_states_at_300_K_per_cm3": 6.7e+18, "conduction_bottom_at": "Γ", "distance_to_the_next_conduction_band_eV": 2.14, "hole_mass_mₑ": 4.0, "hole_masses_by_direction_mₑ": {"at 29° from a": 2.2, "at 29° from the normal to the ab plane": 5.1, "along b": 11}, "hole_density_of_states_mass_mₑ": 7.8, "effective_density_of_valence_states_at_300_K_per_cm3": 5.5e+20, "valence_top_at": "near k = (0, 0.32, 0)", "distance_to_the_next_valence_band_eV": 0.1}, "ground_state": {"method": "r²SCAN", "program": "dft", "energy_above_hull_meV_per_atom": 28, "magnetic_order": "none"}, "notes_on_the_results": {"notes": ["The valence band comes within 0.02 eV of its top at Γ too.", "The remaining notes are on the crystal's structure and ground state.", "The crystal lies 28 meV per atom above another structure of this formula, one built by analogy with a form of Ho₂Ge₂O₇, in space group Fd-3m.", "Another structure of this formula, a measured one (COD 1563634) in space group P4_12_12, lies 9 meV per atom below the crystal."]}, "run_times": {"this_property": ["r²SCAN single point with band energies, 2 runs (11 atoms, 75 k-points): 7 s (bands at 1 k-point) and 14 s (bands at 109 k-points) on 4 vCPUs (AMD EPYC).", "r²SCAN single point with band energies, 4 runs (11 atoms, 75 k-points): from 7 s (bands at 320 k-points) to 10 s (bands at 294 k-points) on 16 vCPUs (AMD EPYC), summing to 33 s.", "BoltzTraP2, band interpolation and Boltzmann transport (11 atoms, 6 bands, 537 irreducible k-points): 9 s on 4 vCPUs (AMD EPYC).", "Together these used 11 vCPU-minutes."]}}